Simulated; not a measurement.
{"formula": "MgMn6Nb4O18", "space_group": "P3", "property": "magnetic ground state among collinear orders", "method": {"name": "r²SCAN+U (U = 1.7 eV on Mn)", "program": "dft", "known_error": "On oxides and halides with a U in our tests, it told rightly whether a magnet has a net moment or is an antiferromagnet in 158 of 184, missed measured ordered moments by 0.3 μB on average, and gave an order to 10 of 11 that really have none. Its competing phases and elements may have used any of our builds. Put on one zero, their energies agreed within 0.13 meV per atom in nine of ten, but about one magnetic run in fifty ended in another state."}, "notes": ["The moments are spins alone, and a site's is that within a sphere whose radius is about 0.4 of its atom's shortest bond.", "A label such as Mn1 counts that element's sites, in the structure's order.", "In our tests on oxides of divalent Mn or Ni, the gap in r²SCAN with a U was mostly too narrow, by up to 1.8 eV."], "caution": "Some of these results are doubtful; see the notes after them.", "values": {"magnetic_order": "ferrimagnetic", "kind_of_order_is_decided_in_this_method": false, "net_moment_μB_per_formula_unit": 2.0, "magnetisation_T": 0.068, "site_moments_μB": {"Mn1": 4.2, "Mn2": -4.19, "Mn3": -4.12, "Mn4": -2.6, "Mn5": 4.11, "Mn6": 4.14, "O5": 0.03}, "list_of_orders": [{"order": "spins opposed in all of the Mn3–Mn4 pairs at 3.01 Å, all of the Mn2–Mn5 pairs at 3.04 Å, none of the Mn1–Mn4 pairs at 3.81 Å, all of the Mn3–Mn6 pairs at 3.95 Å and all of the Mn2–Mn6 pairs at 4.08 Å", "energy_meV_per_magnetic_atom": -23}, {"order": "spins opposed in all of the Mn3–Mn4 pairs at 3.01 Å, all of the Mn2–Mn5 pairs at 3.04 Å, none of the Mn1–Mn4 pairs at 3.81 Å, none of the Mn3–Mn6 pairs at 3.95 Å and all of the Mn2–Mn6 pairs at 4.08 Å", "energy_meV_per_magnetic_atom": -22}, {"order": "spins opposed in all of the Mn3–Mn4 pairs at 3.01 Å, all of the Mn2–Mn5 pairs at 3.04 Å, none of the Mn1–Mn4 pairs at 3.81 Å, all of the Mn3–Mn6 pairs at 3.95 Å and none of the Mn2–Mn6 pairs at 4.08 Å", "energy_meV_per_magnetic_atom": -21}, {"order": "the ground state's order (spins opposed in none of the Mn3–Mn4 pairs at 3.01 Å, all of the Mn2–Mn5 pairs at 3.04 Å, all of the Mn1–Mn4 pairs at 3.81 Å, all of the Mn3–Mn6 pairs at 3.95 Å and all of the Mn2–Mn6 pairs at 4.08 Å)", "energy_meV_per_magnetic_atom": -21}, {"order": "parallel spins", "energy_meV_per_magnetic_atom": 0}]}, "structure": {"cell": {"a": 5.22, "c": 14.438}, "sites": [["Mg", "1a", 0, 0, 0.0011], ["Mn", "1a", 0, 0, 0.2089], ["Mn", "1a", 0, 0, 0.6962], ["Mn", "1b", "1/3", "2/3", 0.1624], ["Mn", "1b", "1/3", "2/3", 0.3709], ["Mn", "1b", "1/3", "2/3", 0.6741], ["Mn", "1b", "1/3", "2/3", 0.8871], ["Nb", "1c", "2/3", "1/3", 0.0438], ["Nb", "1c", "2/3", "1/3", 0.338], ["Nb", "1c", "2/3", "1/3", 0.5506], ["Nb", "1c", "2/3", "1/3", 0.833], ["O", "3d", 0.0044, 0.6483, 0.7791], ["O", "3d", 0.0273, 0.3773, 0.2794], ["O", "3d", 0.3219, 0.2949, 0.1052], ["O", "3d", 0.3464, 0.0283, 0.6093], ["O", "3d", 0.3747, 0.0543, 0.9441], ["O", "3d", 0.422, 0.4076, 0.4318]], "relaxed_in": "r²SCAN+U (U = 1.7 eV on Mn)", "starting_structure": "a calculated one from the Materials Project"}, "ground_state": {"method": "r²SCAN+U", "program": "dft", "energy_above_hull_meV_per_atom": 71}, "notes_on_the_results": {"notes": ["By their coarse meshes of k-points, the list's energies can be several meV off.", "The magnetic order is undecided, since the lowest states are too close to rank with confidence. One of them has opposed spins and no net moment, and the values are for another. Spins are parallel out to 3.01 Å, and opposed in all of the Mn2–Mn5 pairs at 3.03 Å and in none of the Mn5–Mn6 pairs at 3.08 Å.", "This is the lowest state found from 50 collinear starts. The list's distances and energies, per Mn, are from rougher runs with fewer k-points, on the structure relaxed from parallel spins. With the two compared states relaxed and with the full k-points, this state lies 23 meV per Mn below parallel spins. The order that is lowest in the list has no final run to set against this one, so the pattern of the opposed spins is in doubt. The list leaves out further states, from −21 up.", "The electrons with a U may settle in several states, and this is the lowest that a search found in this cell."]}}